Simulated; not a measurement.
{"formula": "SrScPO", "space_group": "Pmc2_1", "property": "lattice thermal conductivity", "of": {"temperature_K": 300}, "method": {"name": "harmonic phonons by finite displacements in r²SCAN", "program": "Our DFT code for the forces and phonopy 4.13 for the interpolation, with our own scripts for the force constants and sums", "known_error": "In our tests of r²SCAN, 11 of 136 crystals with a measured structure had an imaginary mode, and in 7 crystals whose lowest mode was at 20i to 73i cm⁻¹, VASP's lay within 9 cm⁻¹ of it."}, "notes": ["Wavevectors q are in the reciprocal axes of the conventional cell.", "The remaining notes are on the crystal's structure and ground state.", "The gap in r²SCAN is typically 20 to 30% too narrow, by our tests."], "values": {"conductivity_W_per_m_K": null}, "structure": {"cell": {"a": 4.506, "b": 6.892, "c": 6.12}, "sites": [["Sr", "2a", 0, 0.2145, 0], ["Sc", "2b", 0.5, 0.3797, 0.4102], ["P", "2a", 0, 0.231, 0.5066], ["O", "2b", 0.5, 0.3726, 0.0792]], "relaxed_in": "r²SCAN", "starting_structure": "a calculated one from the Open Quantum Materials Database"}, "ground_state": {"method": "r²SCAN", "program": "our DFT code", "energy_above_hull_meV_per_atom": 105, "magnetic_order": "none"}, "notes_on_the_results": {"notes": ["No conductivity was calculated, since the Boltzmann equation needs every phonon to be real.", "There are imaginary modes at 2 of the 10 wavevectors that were calculated. The lowest calculated mode is 29i cm⁻¹ at q = (1/2, 1/2, 0). It has 65% of its kinetic energy on Sr and 22% on P, and moves the atoms mostly along b. So the crystal would distort at 0 K, unless zero-point motion prevents it. Heat can make such a structure stable, which harmonic phonons can't show."]}, "run_times": {"this_property": ["Our DFT code, r²SCAN single point, 17 runs (8 atoms, 128 k-points): 19 to 39 s each on 4 vCPUs (Intel Xeon), summing to 9.8 min.", "Our DFT code, r²SCAN single point, 72 runs: from 7 s (16 atoms, 64 k-points) to 58 s (32 atoms, 32 k-points) on 16 vCPUs, summing to 22 min.", "Our DFT code, r²SCAN DFPT permittivity and Born charges with their ground state (8 atoms, 72 k-points, further k-points of its own for the field's response): 13 s on 16 vCPUs (AMD EPYC).", "phonopy, phonon spectrum and thermal properties from given force constants (8 atoms): 2 s on 4 vCPUs (AMD EPYC).", "phonopy, phonon density of states from given force constants (8 atoms): 2 s on 4 vCPUs (AMD EPYC).", "Together these used 6.7 vCPU-hours."]}}